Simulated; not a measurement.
{"formula": "Cs2CaZn2S4", "space_group": "C2/m", "property": "Bader charges", "method": {"name": "r²SCAN+rVV10, with Bader's analysis of the density", "program": "our DFT code", "known_error": "In our tests on over 100 crystals, our DFT code's and VASP's mean charges of an element differed by 0.01 e in the median, and by about 0.3 e at most, in perchlorates, where our DFT code's match a calculation with all the electrons."}, "notes": ["Sites are numbered by element in the order of the structure's list, and are given only where an element's atoms differ by 0.05 e or more.", "A Bader charge is not an oxidation state: in a salt it's usually smaller, and in an alloy it also counts how the atoms share the space.", "Our own script averages the atoms' charges, and gives any maximum of the density on a bond between two like atoms of a non-metal or metalloid to those atoms.", "The remaining notes are on the crystal's structure and ground state.", "The gap in r²SCAN+rVV10 is typically 20 to 30% too narrow, by our tests."], "structure": {"cell": {"a": 15.333, "b": 4.016, "c": 8.021, "beta": 108.25}, "sites": [["Cs", "4i", 0.1313, 0, 0.5404], ["Ca", "2a", 0, 0, 0], ["Zn", "4i", 0.3293, 0, 0.0283], ["S", "4i", 0.2027, 0, 0.1483], ["S", "4i", 0.4734, 0, 0.2227]], "relaxed_in": "r²SCAN+rVV10", "starting_structure": "a calculated one from the Alexandria database"}, "values": {"mean_charges_e": {"Cs": 0.8, "Ca": 1.51, "Zn": 0.89, "S": -1.22}, "charges_of_unlike_sites_e": {"S1": -1.16, "S2": -1.29}, "mean_basin_volumes_Å3": {"Cs": 35.5, "Ca": 13.2, "Zn": 13.1, "S": 31.0}}, "ground_state": {"method": "r²SCAN+rVV10", "program": "our DFT code", "energy_above_hull_meV_per_atom": 9, "magnetic_order": "none"}, "run_times": {"this_property": ["Our DFT code, r²SCAN+rVV10 single point with Bader charges (9 atoms, 160 k-points): 37 s on 4 vCPUs (Intel Xeon)."]}}